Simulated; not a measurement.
{"formula": "LiYMo3O8", "space_group": "P3m1", "property": "a calculation that gave no result", "of": {"calculation": "a slab", "settings": {"faces": 3, "most_electrons": 3000, "hybrid_electrons": 1650, "states": true, "thickness": 12, "hybrid": true}, "face": "(1 0 -1 1)", "cut": "1 of 2"}, "method": {"name": "a slab, for the crystal as relaxed in r²SCAN+U (U = 2.7 eV on Mo)", "program": "our DFT code"}, "notes": ["The remaining notes are on the crystal's structure and ground state.", "In r²SCAN+U, our DFT code puts Mo₂O₃, of which our lists have no measured sample, 0.2 eV per Mo below a mixture of Mo and MoO₂, with the metal at its fitted energy. VASP, whose U acts on other orbitals, puts it 0.1 eV above. So the energy of a reaction in which trivalent Mo changes its valence is unsure by a few tenths of an eV per Mo, which can bear on the energy above the hull.", "The gap in r²SCAN+U may be too narrow, but a U on Mo or W can also open a gap in a crystal that is really a metal.", "r²SCAN+U can choose the wrong magnetic order, or give one to a crystal that really has none."], "caution": "Some of these results are doubtful; see the notes after them.", "structure": {"cell": {"a": 6.094, "c": 4.976}, "sites": [["Li", "1a", 0, 0, 0], ["Y", "1b", "1/3", "2/3", 0.0587], ["Mo", "3d", 0.829, 0.171, 0.563], ["O", "1a", 0, 0, 0.3525], ["O", "1c", "2/3", "1/3", 0.7939], ["O", "3d", 0.1529, 0.8471, 0.7958], ["O", "3d", 0.5035, 0.4965, 0.3552]], "relaxed_in": "r²SCAN+U (U = 2.7 eV on Mo)", "starting_structure": "a calculated one from the Materials Project"}, "ground_state": {"method": "r²SCAN+U", "program": "our DFT code", "energy_above_hull_meV_per_atom": 83, "magnetic_order": "antiferromagnetic", "kind_of_order_is_decided_in_this_method": false}, "notes_on_the_results": {"notes": ["Those differ slightly, which adds to the error of any difference between the runs, and can by itself fail a check.", "The slab of (1 0 -1 1) gave no values. The electrons did not reach self-consistency.", "The remaining notes are on the crystal's structure and ground state.", "Started from a learned potential's guess instead, DFT relaxes the crystal into another form, with space group P3m1 and 11.54 Å³ per atom, which is 3 meV per atom lower.", "In its magnetic order, a distortion strains the crystal by up to 0.9% and shifts atoms by up to 0.06 Å, which is averaged out in the structure that is given.", "A U works against bonds between atoms of Mo or W, and favours moments in their place. In this crystal, atoms of Mo or W have moments, and their polyhedra share edges or faces. Not all such neighbours really bond. But if these do, their moments, their couplings and the gap may be false, and a form with shorter bonds may be more stable. An oxide may also seem much more stable than it is: of 36 with such moments, the U lowered the energy above the hull in 28, and by over 100 meV per atom in 11."]}, "run_times": {"this_calculation": ["The learned potential PET-OMat, first guess at the structure, which DFT may not use (26 atoms): 8 s on 4 vCPUs (Intel Xeon).", "The learned potential PET-OMat, screening and relaxations of candidate slabs, 5 runs: from 1.9 min (at most 96 atoms, 1 face) to 5.2 min (at most 96 atoms, 9 faces) on 16 vCPUs, summing to 15 min.", "Our DFT code, r²SCAN+U single point, 5 runs (130 atoms, spin-polarised, cell with vacuum): from 18 min (6 k-points) to 79 min (54 k-points) on 32 vCPUs (Intel Xeon), summing to 2.9 h.", "Our DFT code, r²SCAN+U single point, 10 runs (spin-polarised): from 15 s (26 atoms, 42 k-points) to 16 min (130 atoms, 6 k-points, cell with vacuum) on 16 vCPUs (Intel Xeon), summing to 46 min.", "Our DFT code, r²SCAN+U relaxation in a fixed cell (78 atoms, 6 k-points, spin-polarised, cell with vacuum, 22 steps): 58 min on 16 vCPUs (AMD EPYC).", "Our DFT code, r²SCAN+U relaxation in a fixed cell, 3 runs (spin-polarised): from 85 s (26 atoms, 40 k-points, 7 steps) to 12 min (26 atoms, 756 k-points, 8 steps) on 16 vCPUs (Intel Xeon), summing to 21 min.", "Our DFT code, r²SCAN+U relaxation in a fixed cell (130 atoms, 24 k-points, spin-polarised, cell with vacuum, 9 steps): 23 min on 32 vCPUs (Intel Xeon).", "Our DFT code, HSE06 single point, 2 runs (26 atoms, 24 k-points, spin-polarised): 78 s to 2.5 min each on 16 vCPUs (Intel Xeon).", "Our DFT code, PBEsol+U single point, 2 runs (26 atoms, 8 k-points, spin-polarised): 12 to 15 s each on 4 vCPUs (AMD EPYC).", "Our DFT code, PBEsol+U search for the lowest filling of the orbitals (26 atoms, 8 k-points, spin-polarised, light settings): 81 s on 4 vCPUs (AMD EPYC).", "Our DFT code, r²SCAN+U single point with band energies (26 atoms, 24 k-points, bands at 1 k-point, spin-polarised): 13 s on 16 vCPUs (Intel Xeon).", "Our DFT code, HSE06 single point (78 atoms, 8 k-points, spin-polarised, cell with vacuum): 4.6 h on 32 vCPUs (Intel Xeon).", "Our DFT code, r²SCAN+U single point, with its SCF unconverged (52 atoms, 20 k-points, spin-polarised, cell with vacuum): 24 min on 16 vCPUs (Intel Xeon).", "Our DFT code, r²SCAN+U single point, with its SCF unconverged, 4 runs (spin-polarised, cell with vacuum): from 27 min to 82 min (both of those: 130 atoms, 6 k-points) on 32 vCPUs (Intel Xeon), summing to 3.7 h.", "Our DFT code, r²SCAN+U single point, 3 runs (spin-polarised, cell with vacuum): from 31 min (52 atoms, 20 k-points) to 80 min (52 atoms, 99 k-points) on 32 vCPUs, summing to 2.8 h.", "Together these used 504 vCPU-hours."]}}